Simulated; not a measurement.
{"title": "Selective deposition: binding and first reactions of Hf(MeCp)₂Me₂ [dimethylbis(methylcyclopentadienyl)hafnium] on β-Si₃N₄(0001) with 6.0 OH and 6.0 NH per nm²", "notation": "A star marks what is bound to the surface. MeCp is methylcyclopentadienyl and Me is methyl.", "series": [{"series": "Selective deposition: Hf(MeCp)₂Me₂ [dimethylbis(methylcyclopentadienyl)hafnium] on each surface", "what_changes": "the surface"}, {"series": "Selective deposition: each precursor on β-Si₃N₄(0001) with 6.0 OH and 6.0 NH per nm²", "what_changes": "the precursor"}], "method": {"slab": "The slab was cut from the bulk crystal, with five atomic planes. Its lowest layers are held at the bulk's places, and their cut bonds are capped with H. Its top was annealed with the learned potential PET-MAD-S 1.6, and r²SCAN+rVV10 then chose among several forms. For this record DFT relaxed all but the 60 held atoms of the slab's 150 (Si₄₅N₆₀H₃₆O₉), in a periodic cell of 13.16 by 13.16 Å at 120° (1.50 nm²) that is 30 Å high.", "dft": "Plane-wave PAW DFT, with a cutoff of 540 eV (around which the plane waves fade out), the Γ point alone, Gaussian smearing of 0.01 eV and a dipole correction. Each gas is one molecule in a box, at the same cutoff. Structures were converged on r²SCAN+rVV10's own forces, to 0.03 eV/Å unless a doubt says otherwise, by our optimiser, in which a learned potential only chooses the next point. Each energy is then a single point with a search for lower electronic states, magnetic ones included. The values in HSE06-D3(BJ), optB88-vdW, rev-vdW-DF2 and ωB97M-V are such single points on r²SCAN+rVV10's structures, and not those methods' own minima or saddles.", "search_for_poses": "Poses of the whole molecule were proposed by the learned potential PET-MAD-S 1.6.0 and another learned potential, from 240 starts and by brief heating. DFT relaxed 7 of the lowest. The bound state is the lowest that stayed whole, of those and of the reactions' own starts, and a lower one may exist.", "search_for_reactions": "The sorts of reaction were chosen by rule, from the molecule's groups and the face's sites. Each was searched with the potential PET-MAD (PET-MAD-S 1.6, learned from r²SCAN without spin), with D3(BJ) added, from many docked starts at a few sites of each kind and from the lowest poses, by climbing from half-made bonds and by driving them. A second search with a learned potential proposed further paths. DFT followed the likeliest paths of the likeliest sorts, going by their tops and by how firmly their products are held. A product is its own path's, and a lower one may lie at another site. A saddle has a negative curvature in DFT, and was followed down on both sides. No barrier was searched for between the gas, the bound state and a path's own start. A lower path, or another reaction altogether, may exist.", "warnings": "The optimiser's points go through the program's interface for dynamics, which can warn of a trajectory's energy whenever the search jumps to an unrelated structure. A real change of electronic state at a given structure shows against its single point, and is then listed as a doubt.", "states": "All of these are r²SCAN+rVV10's, unless a key names another method. An atom's number is its place in the cell, and a bonded neighbour is any atom within about 1.3 times the sum of the covalent radii, which at a saddle can be a mere contact. Energies count from the surface before the step, with any arriving gas far away. An imaginary wavenumber is from DFT's curvature along a direction that the optimiser's model gave, so its size is a lower limit. A slab's gap and edges are those of the whole thin slab at its k-points, surface states and underside included, so they aren't the material's own. Where a molecule has no bound empty level, its LUMO is a state of its box. The dipole is the whole cell's, and is positive where its positive end is on top. Lists of vibrations hold the other atoms still, and so can give a smaller imaginary one. Positions are those of the molecule and the atoms that hold it, with the vacuum along +z."}, "known_errors": ["This method's transition states missed our check against measurements: r²SCAN+rVV10 put 18 of 19, mostly of small molecules on silicon and metals, lower against the gas than experiments do, and was off by 0.38 eV on average (76% of their mean size, or 3.7 decades in a rate at 250 °C), and rev-vdW-DF2 by 0.30 eV (59%). A second check judged r²SCAN+rVV10's mean errors by pass marks that we fixed beforehand. Its measurements are mostly of small molecules, and its desorptions mostly of weakly bound ones, near 200 K. The 55 free-energy barriers to desorption from metals were 22% off, mostly too high, which passes, but is no better than guessing one value for all (rev-vdW-DF2 was 30% off, mostly too low, and misses). Without Au and Ag r²SCAN+rVV10's error is 32%, which would miss. The 31 on bare oxides and graphite were 18% off, which passes (rev-vdW-DF2 was 29% off, and misses). The 20 prefactors of desorption were 1.5 decades off, mostly too high, which only just passes, but is no better than guessing one value for all. The 16 free-energy barriers to a first reaction on metals were 26% off, mostly too low, which misses (rev-vdW-DF2 was 26% off, mostly too low, and misses). The 14 free-energy barriers to a layer's decomposition on metals were 51% off, mostly too high, which misses, and is no better than guessing one value for all (rev-vdW-DF2 was 50% off, and misses). The worst was four times too high, in a perfect layer that left its fragments no free site, and 3 more layers gave no value. The 10 chances that a precursor reacts at a collision were 4.2 decades off, too high in 8, which misses, and is no better than guessing one value for all (rev-vdW-DF2 was 4.0 decades off, too high in 8, and misses). About half of those references are our estimates from the dose that saturates a face, whereas the calculation is for its best site. The 12 chances that H₂ or CH₄ reacts at a collision with a metal were 1.6 decades off, too high in 12, which passes (rev-vdW-DF2 was 1.0 decades off, too high in 10, and passes). The 43 full layers' densities were 27% off, which misses. On metals the outcome was right for 42 of 43 molecules that react on heating, and 18 of 27 that leave whole, which misses. Another 5 of its slowest cases hadn't ended. No rate was checked for a precursor of Mo, Ru or Hf, on a native oxide, or for any precursor on a layer.", "In r²SCAN+rVV10, 39 bound states moved by 0.02 eV on average (1% of the binding), and by 0.2 eV at most. The tops of 34 fastest reactions moved by 0.11 eV (11% of the barrier): four were lower by 0.1 to 0.5 eV, and three were higher, the worst by 0.8 and 1.2 eV. Once a slower reaction's top fell by 0.5 eV, which made it the fastest. Both searches share their potentials and their rules for sites, so they can miss the same path.", "Outside the rates, energies are electronic ones, extrapolated to no smearing, with no zero-point, thermal or entropy terms and no spin–orbit coupling. They hold for this slab and coverage, and the slab's size wasn't varied for this case.", "The face is one ideal slab, without steps, defects or impurities other than any that its description names, and it carries one such molecule in each cell.", "These are calculated steps on ideal slabs, and no forecast of whether or where a film grows, even where the methods agree. A rule that we built on such steps called 22 of 50 published cases of selective deposition rightly (44%), where always saying “no selectivity” gets 25.", "The hydroxylated Si₃N₄ slab isn't in its lowest form. The values here count from the slab as it was prepared, unless they say otherwise."], "binding": {"value": {"quantity": "adsorption energy, which is negative where it binds. With its sign turned it's the barrier to desorption, if none lies in the way of adsorption", "eV": {"r²SCAN+rVV10": -0.8, "HSE06-D3(BJ)": -0.85, "optB88-vdW": -0.92, "rev-vdW-DF2": -0.65, "ωB97M-V": -0.9}, "agreement": "The slab's 5 methods with dispersion agree on the sign, and span 0.27 eV, or 34% of r²SCAN+rVV10's value."}, "relaxed_poses_above_the_lowest_in_r²SCAN+rVV10_eV": "0.00, 0.03, 0.05, 0.05, 0.07, 0.13, 0.21. These are the relaxations' own energies, before any search for a lower magnetic state.", "held_by": "no bond or hydrogen bond, going by distances", "shortest_distances_Å": {"its C to the face's H": 2.23}, "states": {"the surface alone": {"bonded_neighbours_Å": {"H137": "O134 0.97"}, "bader_charges_e": {"H137": 0.61}, "gap_eV": {"r²SCAN+rVV10": 4.69, "HSE06-D3(BJ)": 5.07}, "band_edges_from_the_vacuum_eV": {"r²SCAN+rVV10": {"highest_filled": -6.61, "lowest_empty": -1.92}, "HSE06-D3(BJ)": {"highest_filled": -7.25, "lowest_empty": -2.17}}, "dipole_e_Å": -1.2}, "the free molecule": {"bonded_neighbours_Å": {"Hf151": "12 C at 2.24 to 2.56", "C182": "H184 1.09, H183 1.10, H185 1.10, Hf151 2.24", "H184": "C182 1.09"}, "bader_charges_e": {"Hf151": 2.17, "C182": -0.46, "H184": -0.03}, "homo_lumo_gap_eV": {"r²SCAN+rVV10": 4.4, "HSE06-D3(BJ)": 5.24}}, "the bound molecule": {"bonded_neighbours_Å": {"H137": "O134 0.97", "Hf151": "12 C at 2.24 to 2.57", "C182": "H184 1.09, H185 1.10, H183 1.10, Hf151 2.27", "H184": "C182 1.09"}, "bader_charges_e": {"H137": 0.62, "Hf151": 2.18, "C182": -0.48, "H184": -0.04, "sum over the atoms from the gas": 0.05}, "gap_eV": {"r²SCAN+rVV10": 4.34, "HSE06-D3(BJ)": 4.84}, "dipole_e_Å": -0.7}}, "vibrations": {"method": "r²SCAN+rVV10, harmonic, with imaginary wavenumbers written as negative", "moving_atoms": "C14H20Hf", "zero_point_energy_less_the_reactants_eV": 0.03, "wavenumbers_per_cm": [3260, 3241, 3225, 3221, 3212, 3211, 3210, 3205, 3113, 3110, 3086, 3083, 3079, 3069, 3068, 3061, 3021, 3017, 2983, 2979, 1524, 1522, 1495, 1494, 1484, 1481, 1448, 1442, 1437, 1435, 1434, 1430, 1417, 1415, 1401, 1398, 1383, 1382, 1266, 1264, 1258, 1252, 1163, 1103, 1091, 1082, 1068, 1068, 1051, 1049, 1046, 1043, 997, 992, 952, 949, 909, 901, 875, 871, 867, 862, 821, 814, 807, 803, 678, 647, 646, 637, 631, 631, 623, 617, 587, 497, 473, 448, 361, 360, 334, 332, 300, 296, 269, 269, 257, 240, 223, 219, 186, 173, 158, 149, 146, 137, 136, 72, 66, 57, 38, 28, 24, 18, 14]}, "positions_Å": "O134 2.11 8.95 14.28; H137 1.74 9.22 15.14; Hf151 -1.52 10.17 18.08; C152 -3.78 11.20 17.76; C153 -2.94 12.31 17.97; C154 -3.05 13.30 19.09; C155 -2.02 12.36 16.89; C156 -2.32 11.31 16.01; C157 -3.40 10.57 16.54; H158 -4.59 10.88 18.40; H159 -3.71 14.12 18.80; H160 -2.08 13.73 19.34; H161 -3.46 12.84 19.99; H162 -1.22 13.08 16.78; H163 -1.78 11.09 15.10; H164 -3.85 9.69 16.10; C165 -2.81 8.07 18.45; C166 -1.51 7.61 18.17; C167 -1.11 6.73 17.02; C168 -0.66 8.07 19.21; C169 -1.45 8.77 20.15; C170 -2.78 8.78 19.68; H171 -3.69 7.88 17.85; H172 -1.28 5.68 17.28; H173 -0.05 6.84 16.78; H174 -1.70 6.96 16.13; H175 0.40 7.90 19.27; H176 -1.09 9.24 21.05; H177 -3.62 9.24 20.18; C178 -0.35 11.46 19.49; H179 0.53 10.90 19.84; H180 -0.90 11.78 20.38; H181 0.00 12.36 18.99; C182 0.21 9.79 16.66; H183 1.06 9.37 17.22; H184 -0.10 9.05 15.91; H185 0.52 10.71 16.17"}, "reactions": [{"sort": "exchange of its Me with the face's O–H", "equation": "O–H* + Hf(MeCp)₂Me₂ → O–Hf(MeCp)₂Me* + CH₄", "reacting_bonds": {"where_the_path's_search_began": "at an OH bonded to one Si, with that group's own hydrogen", "bonds_to_form": ["H144–C182", "Hf151–O141"], "bonds_to_break": ["O141–H144", "Hf151–C182"]}, "outcome": "One saddle was found on the path. The product has a lower form, which a learned potential found and DFT relaxed, and the way to it wasn't calculated.", "values": [{"quantity": "barrier, from the bound molecule to the highest saddle", "eV": {"r²SCAN+rVV10": 0.53, "HSE06-D3(BJ)": 0.54, "optB88-vdW": 0.48, "rev-vdW-DF2": 0.44, "ωB97M-V": 0.71}, "agreement": "The slab's 5 methods with dispersion span 0.27 eV, or 51% of r²SCAN+rVV10's value."}, {"quantity": "energy of the highest saddle, from the reactants apart", "eV": {"r²SCAN+rVV10": -0.27, "HSE06-D3(BJ)": -0.32, "optB88-vdW": -0.44, "rev-vdW-DF2": -0.21, "ωB97M-V": -0.19}, "agreement": "The slab's 5 methods with dispersion agree on the sign, and span 0.25 eV, or 93% of r²SCAN+rVV10's value."}, {"quantity": "reaction energy with all the products on the surface, from the reactants apart", "eV": {"r²SCAN+rVV10": -2.54, "HSE06-D3(BJ)": -2.65, "optB88-vdW": -2.74, "rev-vdW-DF2": -2.36, "ωB97M-V": -2.67}, "agreement": "The slab's 5 methods with dispersion agree on the sign, and span 0.38 eV, or 15% of r²SCAN+rVV10's value."}, {"quantity": "reaction energy with the by-product in the gas, from the reactants apart", "eV": {"r²SCAN+rVV10": -2.37, "HSE06-D3(BJ)": -2.48, "optB88-vdW": -2.53, "rev-vdW-DF2": -2.22, "ωB97M-V": -2.49}, "agreement": "The slab's 5 methods with dispersion agree on the sign, and span 0.31 eV, or 13% of r²SCAN+rVV10's value."}, {"quantity": "the same, with the product in its settled form", "eV": {"r²SCAN+rVV10": -2.49, "HSE06-D3(BJ)": -2.58, "optB88-vdW": -2.62, "rev-vdW-DF2": -2.33, "ωB97M-V": -2.61}, "agreement": "The slab's 5 methods with dispersion agree on the sign, and span 0.29 eV, or 12% of r²SCAN+rVV10's value."}, {"quantity": "desorption energy of the by-product, which includes the surface's relaxation afterwards, with no barrier searched for", "eV": {"r²SCAN+rVV10": 0.17, "HSE06-D3(BJ)": 0.17, "optB88-vdW": 0.22, "rev-vdW-DF2": 0.14, "ωB97M-V": 0.18}, "agreement": "The slab's 5 methods with dispersion agree on the sign, and span 0.08 eV, or 47% of r²SCAN+rVV10's value."}], "states": [{"state": "the path's start", "is": "a minimum", "energy_eV": -0.6, "lengths_Å": {"H144–C182": 1.98, "Hf151–O141": 3.71, "O141–H144": 0.98, "Hf151–C182": 2.27}, "bonded_neighbours_Å": {"O141": "H144 0.98, Si90 1.63", "H144": "O141 0.98", "Hf151": "12 C at 2.25 to 2.57", "C182": "H185 1.09, H184 1.10, H183 1.11, Hf151 2.27"}, "bader_charges_e": {"O141": -1.5, "H144": 0.63, "Hf151": 2.17, "C182": -0.53, "sum over the atoms from the gas": 0.06}, "gap_eV": {"r²SCAN+rVV10": 4.24, "HSE06-D3(BJ)": 4.73}, "dipole_e_Å": -0.7}, {"state": "the saddle", "is": "a saddle", "energy_eV": -0.27, "lengths_Å": {"H144–C182": 1.34, "Hf151–O141": 3.33, "O141–H144": 1.28, "Hf151–C182": 2.37}, "angles_deg": {"O141–H144–C182": 161, "Hf151–C182–H144": 76, "H144–O141–Hf151": 36, "C182–Hf151–O141": 51}, "imaginary_wavenumber_per_cm": 1021, "bonded_neighbours_Å": {"O141": "Si90 1.60", "H144": "C182 1.34", "Hf151": "H183 2.21, 12 C at 2.26 to 2.56", "C182": "H185 1.09, H184 1.09, H183 1.11, H144 1.34, Hf151 2.37"}, "bader_charges_e": {"O141": -1.53, "H144": 0.45, "Hf151": 2.17, "C182": -0.49}, "gap_eV": {"r²SCAN+rVV10": 3.55, "HSE06-D3(BJ)": 4.56}, "dipole_e_Å": -0.24, "other_bonds_since_the_reactants": "Hf151–H183 formed"}, {"state": "the path's end", "is": "a minimum", "energy_eV": -2.54, "lengths_Å": {"H144–C182": 1.09, "Hf151–O141": 2.04, "O141–H144": 5.61, "Hf151–C182": 5.8}, "bonded_neighbours_Å": {"O141": "Si90 1.62, Hf151 2.04", "H144": "C182 1.09", "Hf151": "O141 2.04, 11 C at 2.24 to 2.58", "C182": "H184 1.09, H183 1.09, H144 1.09, H185 1.09"}, "bader_charges_e": {"O141": -1.55, "H144": 0.01, "Hf151": 2.26, "C182": 0.01}, "gap_eV": {"r²SCAN+rVV10": 4.12, "HSE06-D3(BJ)": 4.65}, "dipole_e_Å": -0.53}, {"state": "the surface after the step", "is": "a minimum", "lengths_Å": {"Hf151–O141": 2.04}, "bonded_neighbours_Å": {"O141": "Si90 1.62, Hf151 2.04", "Hf151": "O141 2.04, 11 C at 2.24 to 2.57"}, "bader_charges_e": {"O141": -1.55, "Hf151": 2.26}, "gap_eV": {"r²SCAN+rVV10": 4.12, "HSE06-D3(BJ)": 4.65}, "band_edges_from_the_vacuum_eV": {"r²SCAN+rVV10": {"highest_filled": -5.59, "lowest_empty": -1.47}, "HSE06-D3(BJ)": {"highest_filled": -6.01, "lowest_empty": -1.36}}, "dipole_e_Å": -0.54}, {"state": "the leaving gas", "is": "a molecule of CH₄", "lengths_Å": {"H144–C182": 1.09}, "bonded_neighbours_Å": {"H144": "C182 1.09", "C182": "H184 1.09, H185 1.09, H183 1.09, H144 1.09"}, "bader_charges_e": {"H144": 0.0, "C182": 0.02}, "homo_lumo_gap_eV": {"r²SCAN+rVV10": 9.73, "HSE06-D3(BJ)": 10.18}}, {"state": "the settled product", "bonded_neighbours_Å": {"O141": "Si90 1.62, Hf151 2.03", "Hf151": "O141 2.03, 11 C at 2.24 to 2.59"}, "bader_charges_e": {"O141": -1.54, "Hf151": 2.26}, "gap_eV": {"r²SCAN+rVV10": 4.25, "HSE06-D3(BJ)": 4.81}, "dipole_e_Å": -0.49}], "vibrations_at_its_top": {"method": "r²SCAN+rVV10, harmonic, with imaginary wavenumbers written as negative", "moving_atoms": "C14H21HfO", "zero_point_energy_less_the_reactants_eV": -0.06, "wavenumbers_per_cm": [3245, 3236, 3231, 3228, 3223, 3210, 3208, 3207, 3135, 3119, 3117, 3089, 3086, 3073, 3066, 3061, 3028, 3024, 2989, 2897, 1524, 1521, 1511, 1497, 1490, 1483, 1481, 1463, 1449, 1445, 1441, 1439, 1435, 1421, 1418, 1401, 1397, 1383, 1377, 1307, 1269, 1266, 1261, 1258, 1208, 1182, 1095, 1088, 1078, 1070, 1057, 1055, 1043, 1040, 992, 984, 952, 947, 930, 922, 888, 873, 870, 867, 865, 845, 826, 819, 816, 733, 665, 648, 644, 630, 625, 623, 622, 600, 558, 467, 439, 397, 356, 354, 338, 325, 320, 315, 309, 302, 275, 265, 250, 231, 217, 190, 174, 163, 160, 151, 148, 127, 88, 65, 58, 45, 42, 28, 19, 16, -997]}, "positions_Å": {"the saddle": "Si90 -2.67 7.85 13.06; O141 -2.26 8.75 14.31; H144 -1.62 8.51 15.39; Hf151 -2.35 9.07 17.63; C152 -3.58 11.17 18.03; C153 -2.28 11.49 18.49; C154 -1.92 11.94 19.86; C155 -1.42 11.43 17.36; C156 -2.19 11.13 16.22; C157 -3.53 10.95 16.63; H158 -4.47 11.14 18.64; H159 -1.99 13.03 19.92; H160 -0.90 11.66 20.12; H161 -2.59 11.52 20.61; H162 -0.35 11.61 17.37; H163 -1.81 11.02 15.21; H164 -4.37 10.69 16.00; C165 -4.03 7.44 16.76; C166 -3.08 6.65 17.46; C167 -2.25 5.55 16.88; C168 -3.14 7.02 18.82; C169 -4.13 8.03 18.97; C170 -4.69 8.27 17.69; H171 -4.22 7.41 15.70; H172 -2.79 4.60 16.95; H173 -1.29 5.44 17.39; H174 -2.06 5.72 15.82; H175 -2.54 6.61 19.62; H176 -4.41 8.52 19.89; H177 -5.48 8.97 17.46; C178 -1.02 8.96 19.45; H179 -0.61 7.95 19.60; H180 -1.55 9.22 20.37; H181 -0.17 9.64 19.36; C182 -0.60 8.27 16.25; H183 -0.45 7.99 17.31; H184 -0.31 7.35 15.73; H185 0.14 9.03 16.02", "the surface after the step": "Si90 -2.69 7.82 13.08; O141 -2.28 8.63 14.43; Hf151 -2.21 8.86 16.46; C152 -2.21 10.91 17.94; C153 -0.85 10.66 17.69; C154 0.21 10.36 18.70; C155 -0.65 10.85 16.30; C156 -1.87 11.23 15.71; C157 -2.86 11.24 16.72; H158 -2.67 10.90 18.92; H159 0.59 11.29 19.12; H160 1.05 9.83 18.25; H161 -0.18 9.75 19.52; H162 0.30 10.75 15.79; H163 -2.03 11.44 14.67; H164 -3.89 11.53 16.60; C165 -4.10 7.22 16.52; C166 -3.06 6.54 17.18; C167 -2.43 5.24 16.81; C168 -2.78 7.27 18.37; C169 -3.68 8.36 18.45; C170 -4.47 8.35 17.28; H171 -4.54 6.92 15.58; H172 -3.02 4.41 17.20; H173 -1.42 5.15 17.21; H174 -2.38 5.11 15.73; H175 -2.03 7.01 19.10; H176 -3.74 9.06 19.26; H177 -5.26 9.05 17.03; C178 -0.25 7.80 16.71; H179 -0.30 6.82 16.24; H180 0.05 7.63 17.75; H181 0.56 8.36 16.24"}}, {"sort": "exchange of its MeCp with the face's O–H", "equation": "O–H* + Hf(MeCp)₂Me₂ → O–Hf(MeCp)Me₂* + MeCpH", "reacting_bonds": {"where_the_path's_search_began": "at an OH bonded to one Si, with that group's own hydrogen", "bonds_to_form": ["H136–C152", "Hf151–O133"], "bonds_to_break": ["O133–H136"], "bonds_free_to_break_or_stay": ["Hf151–C152", "Hf151–C153", "Hf151–C155", "Hf151–C156", "Hf151–C157"]}, "outcome": "One saddle was found on the path.", "doubts": ["Some of these results are doubtful; see the notes after them."], "values": [{"quantity": "barrier, from the bound molecule to the highest saddle", "eV": {"r²SCAN+rVV10": 1.73, "HSE06-D3(BJ)": 1.77, "optB88-vdW": 1.55, "rev-vdW-DF2": 1.61, "ωB97M-V": 1.84}, "agreement": "The slab's 5 methods with dispersion span 0.29 eV, or 17% of r²SCAN+rVV10's value."}, {"quantity": "energy of the highest saddle, from the reactants apart", "eV": {"r²SCAN+rVV10": 0.93, "HSE06-D3(BJ)": 0.92, "optB88-vdW": 0.63, "rev-vdW-DF2": 0.96, "ωB97M-V": 0.95}, "agreement": "The slab's 5 methods with dispersion agree on the sign, and span 0.33 eV, or 35% of r²SCAN+rVV10's value."}, {"quantity": "reaction energy with all the products on the surface, from the reactants apart", "eV": {"r²SCAN+rVV10": -0.84, "HSE06-D3(BJ)": -1.06, "optB88-vdW": -1.22, "rev-vdW-DF2": -0.81, "ωB97M-V": -0.94}, "agreement": "The slab's 5 methods with dispersion agree on the sign, and span 0.41 eV, or 49% of r²SCAN+rVV10's value."}, {"quantity": "reaction energy with the by-product in the gas, from the reactants apart", "eV": {"r²SCAN+rVV10": -0.35, "HSE06-D3(BJ)": -0.52, "optB88-vdW": -0.59, "rev-vdW-DF2": -0.36, "ωB97M-V": -0.39}, "agreement": "The slab's 5 methods with dispersion agree on the sign, and span 0.24 eV, or 69% of r²SCAN+rVV10's value."}, {"quantity": "desorption energy of the by-product, which includes the surface's relaxation afterwards, with no barrier searched for", "eV": {"r²SCAN+rVV10": 0.5, "HSE06-D3(BJ)": 0.54, "optB88-vdW": 0.62, "rev-vdW-DF2": 0.45, "ωB97M-V": 0.55}, "agreement": "The slab's 5 methods with dispersion agree on the sign, and span 0.17 eV, or 34% of r²SCAN+rVV10's value."}], "states": [{"state": "the saddle", "is": "a saddle", "energy_eV": 0.93, "lengths_Å": {"H136–C152": 1.13, "Hf151–O133": 2.71, "O133–H136": 1.77, "Hf151–C152": 2.67, "Hf151–C153": 2.79, "Hf151–C155": 2.79, "Hf151–C156": 2.72, "Hf151–C157": 2.61}, "angles_deg": {"O133–H136–C152": 160, "Hf151–C152–H136": 67, "H136–O133–Hf151": 63, "C152–Hf151–O133": 64, "C153–Hf151–O133": 87, "C155–Hf151–O133": 113, "C156–Hf151–O133": 110, "C157–Hf151–O133": 81}, "imaginary_wavenumber_per_cm": 54, "bonded_neighbours_Å": {"O133": "Si85 1.59, Hf151 2.71", "H136": "C152 1.13", "Hf151": "12 C at 2.21 to 2.79, O133 2.71", "C152": "H158 1.09, H136 1.13, C157 1.49, C153 1.49, Hf151 2.67", "C153": "C155 1.37, C154 1.48, C152 1.49, Hf151 2.79", "C155": "H162 1.08, C153 1.37, C156 1.45, Hf151 2.79", "C156": "H163 1.08, C157 1.36, C155 1.45, Hf151 2.72", "C157": "H164 1.08, C156 1.36, C152 1.49, Hf151 2.61"}, "bader_charges_e": {"O133": -1.58, "H136": 0.18, "Hf151": 2.23, "C152": -0.17, "C153": -0.09, "C155": -0.09, "C156": -0.06, "C157": -0.15}, "gap_eV": {"r²SCAN+rVV10": 2.93, "HSE06-D3(BJ)": 3.88}, "dipole_e_Å": -0.3}, {"state": "the path's end", "is": "a minimum", "energy_eV": -0.84, "lengths_Å": {"H136–C152": 1.1, "Hf151–O133": 1.98, "O133–H136": 4.7, "Hf151–C152": 5.13, "Hf151–C153": 5.85, "Hf151–C155": 6.16, "Hf151–C156": 5.73, "Hf151–C157": 5.1}, "bonded_neighbours_Å": {"O133": "Si85 1.62, Hf151 1.98", "H136": "C152 1.10", "Hf151": "O133 1.98, C182 2.20, C178 2.20, C170 2.47, C169 2.48, C165 2.50, C168 2.51, C166 2.55", "C152": "H158 1.10, H136 1.10, C157 1.50, C153 1.50", "C153": "C155 1.35, C154 1.49, C152 1.50", "C155": "H162 1.08, C153 1.35, C156 1.46", "C156": "H163 1.08, C157 1.35, C155 1.46", "C157": "H164 1.08, C156 1.35, C152 1.50"}, "bader_charges_e": {"O133": -1.54, "H136": 0.01, "Hf151": 2.32, "C152": 0.0, "C153": -0.03, "C155": -0.04, "C156": -0.04, "C157": -0.06}, "gap_eV": {"r²SCAN+rVV10": 3.59, "HSE06-D3(BJ)": 3.9}, "dipole_e_Å": -0.82}, {"state": "the surface after the step", "is": "a minimum", "lengths_Å": {"Hf151–O133": 1.97}, "bonded_neighbours_Å": {"O133": "Si85 1.62, Hf151 1.97", "Hf151": "O133 1.97, C182 2.20, C178 2.20, C170 2.47, C169 2.48, C165 2.51, C168 2.51, C166 2.55"}, "bader_charges_e": {"O133": -1.53, "Hf151": 2.32}, "gap_eV": {"r²SCAN+rVV10": 4.47, "HSE06-D3(BJ)": 5.07}, "band_edges_from_the_vacuum_eV": {"r²SCAN+rVV10": {"highest_filled": -6.01, "lowest_empty": -1.54}, "HSE06-D3(BJ)": {"highest_filled": -6.64, "lowest_empty": -1.57}}, "dipole_e_Å": -0.71}], "notes_on_the_results": {"doubts": ["Another proposed path, which might be lower, came to nothing in DFT. The path has a hump, at which no saddle was found."]}}], "other_sorts_that_were_searched": [{"sort": "exchange of its Me with the face's N–H", "equation": "N–H* + Hf(MeCp)₂Me₂ → N–Hf(MeCp)₂Me* + CH₄", "outcome": "The potential ranked it behind those above, so DFT didn't follow it."}, {"sort": "exchange of its MeCp with the face's N–H", "equation": "N–H* + Hf(MeCp)₂Me₂ → N–Hf(MeCp)Me₂* + MeCpH", "outcome": "The potential ranked it behind those above, so DFT didn't follow it."}], "rates": {"about": "Rates are by transition-state theory, from each named method's energies on r²SCAN+rVV10's structures, with a value for each temperature. The spread is the range of the methods' logarithms. rev-vdW-DF2 and optB88-vdW are close kin, so their agreement shows little. Gases are ideal, with their translation, rigid rotation, symmetry number and spin. Calculated vibrations are r²SCAN+rVV10's harmonic ones, of the whole molecule and of the surface's light atoms that it engages. A small imaginary one counts as real, and any under 50 cm⁻¹ is raised to that. Estimated vibrations come from a rule of ours, which turns a gas's rigid motions into soft vibrations and is fitted to calculated ones, so their prefactors are only typical ones. On 919 calculated states, most of them outside that fit, it misses the free energy's thermal part by 12% on average (about 13-fold in a rate at 280 °C), and by far more with bulky ligands, so it's shifted to match a like calculated state where there is one. Every site is taken to cover 0.2 nm², to match the calculated one, to ignore its neighbours and to trap each molecule that strikes it while it's empty. Desorption follows from that by detailed balance. “At once” marks a constant over kT/h, about 10¹³ s⁻¹, where this theory fails and no spread is given. A reaction's rate is how fast an unreacted site is converted for good, if that were its only reaction. A product can fall back until its by-product leaves, or until a further step uses it up, which is assumed to take a second. Only the time that a site spends unreacted is counted, so a rate can exceed that step's. The rate includes the wait for a molecule, so it can't exceed the collisions, and methods that all reach that limit may still differ on the barrier. Tunnelling, other conformers and a weakly bound molecule's free gliding are left out, so the spread isn't the whole error. These are single steps on an ideal face, and not rates of growth.", "celsius": [150, 250, 350, 450], "gas_pressure_Pa": 10, "log10_collisions_with_a_site_per_second": [4.1, 4.1, 4.0, 4.0], "the_whole_molecule": {"vibrations": "calculated", "entropy_of_adsorption_J_per_mol_K_at_250_C_and_1_bar": -193, "desorption": {"log10_prefactor_per_second_at_250_C": 18.0, "arrhenius_activation_energy_eV_at_250_C": {"r²SCAN+rVV10": 0.68, "rev-vdW-DF2": 0.53, "optB88-vdW": 0.8, "HSE06-D3(BJ)": 0.73, "ωB97M-V": 0.78}, "log10_rate_constant_per_second": {"r²SCAN+rVV10": [9.8, 11.4, 12.4, 13.1], "rev-vdW-DF2": [11.6, 12.8, "at once", "at once"], "optB88-vdW": [8.3, 10.2, 11.4, 12.3], "HSE06-D3(BJ)": [9.2, 10.9, 12.0, 12.8], "ωB97M-V": [8.6, 10.4, 11.6, 12.5], "spread": [3.3, 2.6, null, null]}}, "log10_share_of_sites_taken_if_it_did_not_react": {"r²SCAN+rVV10": [-5.7, -7.3, -8.4, -9.1], "rev-vdW-DF2": [-7.4, -8.7, -9.6, -10.2], "optB88-vdW": [-4.2, -6.1, -7.4, -8.3], "HSE06-D3(BJ)": [-5.1, -6.8, -8.0, -8.8], "ωB97M-V": [-4.5, -6.4, -7.6, -8.5], "spread": [3.2, 2.6, 2.2, 1.9]}}, "reactions": [{"equation": "O–H* + Hf(MeCp)₂Me₂ → O–Hf(MeCp)₂Me* + CH₄", "vibrations": "calculated", "over_its_transition_state_from_the_bound_molecule": {"log10_prefactor_per_second_at_250_C": 12.4, "arrhenius_activation_energy_eV_at_250_C": {"r²SCAN+rVV10": 0.44, "rev-vdW-DF2": 0.35, "optB88-vdW": 0.39, "HSE06-D3(BJ)": 0.44, "ωB97M-V": 0.62}, "log10_rate_constant_per_second": {"r²SCAN+rVV10": [7.2, 8.2, 8.9, 9.3], "rev-vdW-DF2": [8.3, 9.0, 9.6, 10.0], "optB88-vdW": [7.8, 8.6, 9.2, 9.7], "HSE06-D3(BJ)": [7.1, 8.1, 8.8, 9.3], "ωB97M-V": [5.0, 6.4, 7.4, 8.1], "spread": [3.3, 2.6, 2.2, 1.9]}}, "log10_reverse_rate_constant_per_second": {"r²SCAN+rVV10": [-15.0, -10.2, -6.9, -4.5], "rev-vdW-DF2": [-13.6, -9.0, -5.9, -3.7], "optB88-vdW": [-15.4, -10.5, -7.2, -4.8], "HSE06-D3(BJ)": [-15.9, -10.9, -7.5, -5.0], "ωB97M-V": [-17.6, -12.3, -8.6, -6.0], "spread": [4.0, 3.3, 2.7, 2.3]}, "desorption_of_its_by_product": {"log10_prefactor_per_second_at_250_C": 12.8, "arrhenius_activation_energy_eV_at_250_C": {"r²SCAN+rVV10": 0.06, "rev-vdW-DF2": 0.03, "optB88-vdW": 0.11, "HSE06-D3(BJ)": 0.06, "ωB97M-V": 0.07}, "log10_rate_constant_per_second": {"r²SCAN+rVV10": [12.1, 12.2, 12.3, 12.3], "rev-vdW-DF2": [12.4, 12.5, 12.5, 12.5], "optB88-vdW": [11.5, 11.8, 11.9, 12.0], "HSE06-D3(BJ)": [12.0, 12.2, 12.3, 12.3], "ωB97M-V": [11.9, 12.1, 12.2, 12.2], "spread": [0.9, 0.7, 0.6, 0.5]}}, "log10_chance_that_a_colliding_molecule_reacts_before_it_leaves": {"r²SCAN+rVV10": [-2.6, -3.2, -3.6, -3.8], "rev-vdW-DF2": [-3.3, -3.8, -4.0, -4.2], "optB88-vdW": [-0.7, -1.6, -2.2, -2.6], "HSE06-D3(BJ)": [-2.1, -2.8, -3.2, -3.5], "ωB97M-V": [-3.6, -4.0, -4.3, -4.4], "spread": [2.9, 2.4, 2.1, 1.8]}, "log10_rate_per_site_per_second_if_it_were_the_only_reaction": {"r²SCAN+rVV10": [1.5, 0.9, 0.5, 0.2], "rev-vdW-DF2": [0.8, 0.3, 0.0, -0.2], "optB88-vdW": [3.4, 2.5, 1.9, 1.4], "HSE06-D3(BJ)": [2.0, 1.3, 0.8, 0.5], "ωB97M-V": [0.5, 0.0, -0.2, -0.4], "spread": [2.9, 2.5, 2.1, 1.8]}}, {"equation": "O–H* + Hf(MeCp)₂Me₂ → O–Hf(MeCp)Me₂* + MeCpH", "vibrations": "calculated and estimated", "over_its_transition_state_from_the_bound_molecule": {"log10_prefactor_per_second_at_250_C": 12.4, "log10_rate_constant_per_second": {"r²SCAN+rVV10": [-7.8, -3.9, -1.3, 0.6], "rev-vdW-DF2": [-6.4, -2.8, -0.4, 1.4], "optB88-vdW": [-5.7, -2.2, 0.1, 1.8], "HSE06-D3(BJ)": [-8.3, -4.3, -1.6, 0.3], "ωB97M-V": [-9.1, -5.0, -2.2, -0.2], "spread": [3.4, 2.8, 2.3, 2.0]}}, "log10_rate_per_site_per_second_if_it_were_the_only_reaction": {"r²SCAN+rVV10": [-13.5, -11.2, -9.7, -8.6], "rev-vdW-DF2": [-13.8, -11.5, -9.9, -8.8], "optB88-vdW": [-9.9, -8.3, -7.3, -6.5], "HSE06-D3(BJ)": [-13.3, -11.1, -9.6, -8.5], "ωB97M-V": [-13.6, -11.4, -9.8, -8.7], "spread": [3.9, 3.2, 2.6, 2.3]}}]}, "notes_on_the_results": {"doubts": ["The crystal's own narrow channels run straight through the slab, to its held back. Its lowest empty level lies at its back."]}, "run_times": ["placing of the adsorbate's starts, by geometry alone: 12 s on 4 vCPUs (Intel Xeon).", "relaxations with a learned potential, and not DFT, 2 runs (185 atoms): 1 to 75 s each on one shared H100.", "anneals by molecular dynamics, and relaxations with a learned potential, and not DFT, 3 runs (171 to 185 atoms): 42 to 80 s each on one shared H100.", "search for poses with the learned potential PET-MAD-S 1.6.0 and D3 (185 atoms): 2,181 s on 16 vCPUs (AMD EPYC).", "r²SCAN+rVV10 relaxation, with the learned potential PET-MAD choosing the steps, 15 runs (150 to 185 atoms): 42 to 405 s each on 16 vCPUs (AMD EPYC, Intel Xeon).", "r²SCAN+rVV10 single point, with a search for lower electronic states, 15 runs (150 to 185 atoms): 46 to 591 s each on 16 vCPUs (AMD EPYC, Intel Xeon).", "r²SCAN+rVV10 relaxation of a molecule in the DFT code, with the learned potential PET-MAD choosing the steps (35 atoms): 57 s on 16 vCPUs (AMD EPYC).", "r²SCAN+rVV10 single point of a molecule in the DFT code, with a search for lower electronic states (35 atoms): 74 s on 16 vCPUs (AMD EPYC).", "search for the step's paths with the learned potential PET-MAD and D3(BJ), 4 runs (185 atoms): 4,726 to 15,744 s each on 32 vCPUs (AMD EPYC).", "first guesses at the step's saddles with the learned potential PET-MAD and D3(BJ), 4 runs (185 atoms): 712 to 786 s each on 16 vCPUs (Intel Xeon).", "searches for saddles and their ends with a learned potential, and not DFT, 11 runs (185 atoms): 14 to 640 s each on one shared H100.", "turning groups about their bonds, with no energies, 3 runs: 5 to 6 s each on 4 vCPUs (AMD EPYC).", "checks of the proposed structures with the learned potential PET-MAD and D3(BJ), 3 runs (185 atoms): 283 to 650 s each on 8 vCPUs (AMD EPYC).", "r²SCAN+rVV10 search for saddles and their ends in the DFT code, with the learned potential PET-MAD choosing the steps, 2 runs (185 atoms): 4,790 to 10,906 s each on 32 vCPUs (Intel Xeon).", "r²SCAN+rVV10 relaxation of a molecule in the DFT code, with the learned potential PET-MAD choosing the steps, 2 runs (5 to 14 atoms): 16 to 59 s each on 8 vCPUs (AMD EPYC, Intel Xeon).", "r²SCAN+rVV10 single point of a molecule in the DFT code, with a search for lower electronic states, 2 runs (5 to 14 atoms): 13 to 95 s each on 8 vCPUs (AMD EPYC, Intel Xeon).", "rev-vdW-DF2 single point, with a search for lower electronic states, 3 runs (150 to 185 atoms): 41 to 91 s each on 16 vCPUs (AMD EPYC, Intel Xeon).", "optB88-vdW single point, with a search for lower electronic states, 3 runs (150 to 185 atoms): 40 to 201 s each on 16 vCPUs (AMD EPYC, Intel Xeon).", "HSE06-D3(BJ) single point, with a search for lower electronic states, 2 runs (180 to 185 atoms): 658 to 836 s each on 16 vCPUs (Intel Xeon).", "a run of the DFT code that needed more memory, 2 runs (171 to 180 atoms): 454 to 1,808 s each on 16 vCPUs (AMD EPYC, Intel Xeon).", "ωB97M-V single point, with a search for lower electronic states (180 atoms): 2,618 s on 32 vCPUs (Intel Xeon).", "rev-vdW-DF2 single point of a molecule in the DFT code, with a search for lower electronic states (35 atoms): 54 s on 16 vCPUs (AMD EPYC).", "optB88-vdW single point of a molecule in the DFT code, with a search for lower electronic states (35 atoms): 38 s on 16 vCPUs (AMD EPYC).", "HSE06-D3(BJ) single point of a molecule in the DFT code, with a search for lower electronic states (35 atoms): 10 s on one H200.", "ωB97M-V single point of a molecule in the DFT code, with a search for lower electronic states (35 atoms): 29 s on one H200.", "rev-vdW-DF2 single point of a molecule in the DFT code, with a search for lower electronic states, 2 runs (5 to 14 atoms): 13 to 29 s each on 8 vCPUs (AMD EPYC, Intel Xeon).", "optB88-vdW single point of a molecule in the DFT code, with a search for lower electronic states, 2 runs (5 to 14 atoms): 13 to 45 s each on 8 vCPUs (AMD EPYC, Intel Xeon).", "HSE06-D3(BJ) single point of a molecule in the DFT code, with a search for lower electronic states, 2 runs (5 to 14 atoms): 13 to 60 s each on 8 vCPUs (AMD EPYC, Intel Xeon).", "ωB97M-V single point of a molecule in the DFT code, with a search for lower electronic states, 2 runs (5 to 14 atoms): 31 to 144 s each on 8 vCPUs (AMD EPYC, Intel Xeon).", "HSE06-D3(BJ) single point, with a search for lower electronic states (150 atoms): 17 s on one H200.", "ωB97M-V single point, with a search for lower electronic states (150 atoms): 26 s on one H200.", "rev-vdW-DF2 single points on 4 structures in the DFT code, with a search for lower electronic states, 2 runs (185 atoms): 297 to 460 s each on 16 vCPUs (AMD EPYC, Intel Xeon).", "optB88-vdW single points on 4 structures in the DFT code, with a search for lower electronic states, 2 runs (185 atoms): 331 to 642 s each on 16 vCPUs (Intel Xeon).", "HSE06-D3(BJ) single points on 4 structures in the DFT code, with a search for lower electronic states, 2 runs (185 atoms): 1,440 to 1,908 s each on 16 vCPUs (AMD EPYC, Intel Xeon).", "ωB97M-V single points on 4 structures in the DFT code, with a search for lower electronic states (185 atoms): 14,218 s on 16 vCPUs (Intel Xeon).", "ωB97M-V single points on 4 structures in the DFT code, with a search for lower electronic states (185 atoms): 7,836 s on 32 vCPUs (Intel Xeon).", "r²SCAN+rVV10 force constants by finite differences in the DFT code, 21 runs (35 to 185 atoms): 192 to 2,489 s each on 16 vCPUs (AMD EPYC, Intel Xeon).", "ωB97M-V single point, with a search for lower electronic states (185 atoms): 3,777 s on 16 vCPUs (Intel Xeon).", "r²SCAN+rVV10 force constants by finite differences in the DFT code (5 atoms): 217 s on 8 vCPUs (Intel Xeon)."]}